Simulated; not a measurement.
{"series": "On fluorinated bixbyite In₂O₃(111), with 3.4 F per nm², Al(CH₃)₃ hands one CH₃ after another to one In atom", "what_changes": "the number that the atom has already", "about": "These values are gathered from the members' own records, and the series may have further members that aren't given here. A pair of members is compared in the methods that have both. The methods disagree on it if two put it in opposite orders, each by more than any stated margin, and it's otherwise too close to tell if one is within that margin. Signs are counted likewise. A percentage is null where the mean size is within the margin. Agreement between methods doesn't show that they're right.", "quantities": [{"quantity": "the barrier from the lowest earlier minimum on the surface to the saddle, in eV", "methods_and_checks": ["A model of a step in thermal atomic layer etching. Materials and reagents are varied systematically, so this pair needn't be a known or workable etch. A star marks what is bound to the surface. Each gas is the one written molecule, though some would condense or form dimers, as those of Al and Ga do strongly. Plane-wave PAW DFT on slabs in the DFT code, with no zero-point terms. A learned potential proposed the structures, r²SCAN+rVV10 converged them, and any other method is a single point on those. This sort missed our check against the temperatures at which chlorosilanes begin to exchange Cl for F on fluoride powders, which tests only an order. Over 14 cases, the path's highest point over the free reagent in r²SCAN+rVV10 put 16 of 22 like pairs (73%) in the measured order, where the mark was 75% and chance gives 50%. No other reagent or sort of surface was tested. Si(CH₃)₄, which doesn't react, lay above SiCl₄ on 5 of the 5 fluorides that have both values, where the mark was 5 of 6. No single step's measured barrier was found. RPBE has no dispersion term, so can put a state that dispersion binds, as it does a large adsorbed molecule, far too high. The methods' agreement is therefore also counted without it. A search with twice the effort and another seed led DFT to a highest saddle or a product over 0.1 eV lower in 8 of 28 repeated cases (by up to 1.19 eV), and to another sort of outcome in 3. On bare oxides alone, it found a lower one in 4 of 7. "], "members": [{"member": "0", "note": "F* + Al(CH₃)₃ → CH₃* + AlF(CH₃)₂. Al goes to a bridging F that isn't bonded to that In atom. The Al–F bond is already made at the path's start, and its forming may have a barrier. In r²SCAN+rVV10 this path's own products lie 0.6 eV above the saddle. Its own record lists a doubt. It counts from the gas bound at another site.", "r²SCAN+rVV10": 1.41, "HSE06-D3(BJ)": 1.42, "rev-vdW-DF2": 1.25, "RPBE": 0.94}, {"member": "1", "note": "F* + Al(CH₃)₃ → CH₃* + AlF(CH₃)₂. Al goes to a bridging F of the same In atom. The Al–F bond is already made at the path's start, and its forming may have a barrier. The barrier counts from a state in which one of the gas's ligands is also bonded to another metal atom than the reacting one, and so includes its release from there. In r²SCAN+rVV10 this path's own products lie 0.3 eV above the saddle. No path was converged up to one of its minima, so a higher saddle may lie there. Other bonds have also changed by the path's end. Another bond has changed by its saddle, so its barrier may be partly another reaction's. Its starting surface may be metastable. Other bonds changed too, so its value isn't this step's."}, {"member": "2", "note": "F* + Al(CH₃)₃ → CH₃* + AlF(CH₃)₂. Al goes to a bridging F of the same In atom. In r²SCAN+rVV10 this path's own products lie 0.4 eV above the saddle. No path was converged up to one of its minima, so a higher saddle may lie there. Other bonds have also changed by the path's end. The forms with several ligands are from one search alone. Before this step the metal atom has already moved 2.7 Å from its site. Its starting surface may be metastable. Its own record lists a doubt.", "HSE06-D3(BJ)": 0.88, "rev-vdW-DF2": 0.63, "RPBE": 0.26, "ωB97M-V": 0.87}]}, {"quantity": "the saddle's energy from the gas, in eV", "methods_and_checks": ["A model of a step in thermal atomic layer etching. Materials and reagents are varied systematically, so this pair needn't be a known or workable etch. A star marks what is bound to the surface. Each gas is the one written molecule, though some would condense or form dimers, as those of Al and Ga do strongly. Plane-wave PAW DFT on slabs in the DFT code, with no zero-point terms. A learned potential proposed the structures, r²SCAN+rVV10 converged them, and any other method is a single point on those. This sort missed our check against the temperatures at which chlorosilanes begin to exchange Cl for F on fluoride powders, which tests only an order. Over 14 cases, the path's highest point over the free reagent in r²SCAN+rVV10 put 16 of 22 like pairs (73%) in the measured order, where the mark was 75% and chance gives 50%. No other reagent or sort of surface was tested. Si(CH₃)₄, which doesn't react, lay above SiCl₄ on 5 of the 5 fluorides that have both values, where the mark was 5 of 6. No single step's measured barrier was found. RPBE has no dispersion term, so can put a state that dispersion binds, as it does a large adsorbed molecule, far too high. The methods' agreement is therefore also counted without it. A search with twice the effort and another seed led DFT to a highest saddle or a product over 0.1 eV lower in 8 of 28 repeated cases (by up to 1.19 eV), and to another sort of outcome in 3. On bare oxides alone, it found a lower one in 4 of 7. "], "members": [{"member": "0", "note": "F* + Al(CH₃)₃ → CH₃* + AlF(CH₃)₂. Al goes to a bridging F that isn't bonded to that In atom. The Al–F bond is already made at the path's start, and its forming may have a barrier. In r²SCAN+rVV10 this path's own products lie 0.6 eV above the saddle. Its own record lists a doubt.", "r²SCAN+rVV10": -0.65, "HSE06-D3(BJ)": -0.66, "rev-vdW-DF2": -0.36, "RPBE": 0.57}, {"member": "1", "note": "F* + Al(CH₃)₃ → CH₃* + AlF(CH₃)₂. Al goes to a bridging F of the same In atom. The Al–F bond is already made at the path's start, and its forming may have a barrier. The barrier counts from a state in which one of the gas's ligands is also bonded to another metal atom than the reacting one, and so includes its release from there. In r²SCAN+rVV10 this path's own products lie 0.3 eV above the saddle. No path was converged up to one of its minima, so a higher saddle may lie there. Other bonds have also changed by the path's end. Another bond has changed by its saddle, so its barrier may be partly another reaction's. Its starting surface may be metastable. Other bonds changed too, so its value isn't this step's."}, {"member": "2", "note": "F* + Al(CH₃)₃ → CH₃* + AlF(CH₃)₂. Al goes to a bridging F of the same In atom. In r²SCAN+rVV10 this path's own products lie 0.4 eV above the saddle. No path was converged up to one of its minima, so a higher saddle may lie there. Other bonds have also changed by the path's end. The forms with several ligands are from one search alone. Before this step the metal atom has already moved 2.7 Å from its site. Its starting surface may be metastable. Its own record lists a doubt.", "r²SCAN+rVV10": -1.02, "HSE06-D3(BJ)": -1.13, "rev-vdW-DF2": -0.91, "RPBE": -0.2, "ωB97M-V": -1.05}], "agreement": {"margin": 0.03, "all methods but RPBE": {"on_each_member's_sign": {"agree": 2, "disagree": 0}, "on_each_pair's_order": {"agree": 1, "disagree": 0}}, "all methods": {"on_each_member's_sign": {"agree": 1, "disagree": 1}, "on_each_pair's_order": {"agree": 1, "disagree": 0}}, "HSE06-D3(BJ) against r²SCAN+rVV10": {"on_each_member's_sign": {"agree": 2, "disagree": 0}, "on_each_pair's_order": {"agree": 1, "disagree": 0}, "mean_difference": -0.06, "mean_absolute_difference_as_percent_of_the_mean_size": 7.2, "mean_absolute_difference_in_changes_between_members_as_percent_of_their_mean_size": 27.0}, "rev-vdW-DF2 against r²SCAN+rVV10": {"on_each_member's_sign": {"agree": 2, "disagree": 0}, "on_each_pair's_order": {"agree": 1, "disagree": 0}, "mean_difference": 0.2, "mean_absolute_difference_as_percent_of_the_mean_size": 24.0, "mean_absolute_difference_in_changes_between_members_as_percent_of_their_mean_size": 48.6}, "RPBE against r²SCAN+rVV10": {"on_each_member's_sign": {"agree": 1, "disagree": 1}, "on_each_pair's_order": {"agree": 1, "disagree": 0}, "mean_difference": 1.02, "mean_absolute_difference_as_percent_of_the_mean_size": 122.2, "mean_absolute_difference_in_changes_between_members_as_percent_of_their_mean_size": 108.1}}}, {"quantity": "the adsorption energy, in eV", "methods_and_checks": ["A model of a step in thermal atomic layer etching. Materials and reagents are varied systematically, so this pair needn't be a known or workable etch. A star marks what is bound to the surface. Each gas is the one written molecule, though some would condense or form dimers, as those of Al and Ga do strongly. Plane-wave PAW DFT on slabs in the DFT code, with no zero-point terms. A learned potential proposed the structures, r²SCAN+rVV10 converged them, and any other method is a single point on those. This sort missed our check against the temperatures at which chlorosilanes begin to exchange Cl for F on fluoride powders, which tests only an order. Over 14 cases, the path's highest point over the free reagent in r²SCAN+rVV10 put 16 of 22 like pairs (73%) in the measured order, where the mark was 75% and chance gives 50%. No other reagent or sort of surface was tested. Si(CH₃)₄, which doesn't react, lay above SiCl₄ on 5 of the 5 fluorides that have both values, where the mark was 5 of 6. No single step's measured barrier was found. RPBE has no dispersion term, so can put a state that dispersion binds, as it does a large adsorbed molecule, far too high. The methods' agreement is therefore also counted without it. A search with twice the effort and another seed led DFT to a highest saddle or a product over 0.1 eV lower in 8 of 28 repeated cases (by up to 1.19 eV), and to another sort of outcome in 3. On bare oxides alone, it found a lower one in 4 of 7. "], "members": [{"member": "0", "note": "F* + Al(CH₃)₃ → CH₃* + AlF(CH₃)₂. The gas is bound as an adduct, by its Al to the surface's O. Its own record lists a doubt.", "r²SCAN+rVV10": -2.06, "HSE06-D3(BJ)": -2.09, "rev-vdW-DF2": -1.61, "RPBE": -0.37}, {"member": "1", "note": "F* + Al(CH₃)₃ → CH₃* + AlF(CH₃)₂. The gas is bound as an adduct, by its Al to the surface's O. Its starting surface may be metastable. Its own record lists a doubt.", "r²SCAN+rVV10": -2.01, "HSE06-D3(BJ)": -2.03, "rev-vdW-DF2": -1.56, "RPBE": -0.3, "ωB97M-V": -2.0}, {"member": "2", "note": "F* + Al(CH₃)₃ → CH₃* + AlF(CH₃)₂. The gas is bound as an adduct, by its Al to the surface's F. The forms with several ligands are from one search alone. Before this step the metal atom has already moved 2.7 Å from its site. Its starting surface may be metastable. Its own record lists a doubt.", "HSE06-D3(BJ)": -2.01, "rev-vdW-DF2": -1.53, "RPBE": -0.46, "ωB97M-V": -1.92}]}]}